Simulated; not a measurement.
{"material": "amorphous Ge₀.₈Si₀.₂O₂ on GaN", "family": "amorphous insulators on GaN and silicon carbide", "design": {"channel": "GaN", "host": "Ge", "guest": "Si", "share": 0.2, "nitrogen": 0}, "what": "one periodic stack of amorphous Ge₀.₈Si₀.₂O₂ and GaN(0001), with two interfaces", "formula": "Ga120Ge32H18N120O89Si8", "method": "Quenched from the melt with the learned potential PET-MAD, and partly relaxed in r²SCAN with the channel's inner planes held. The barriers use this stack's line-up, HSE06 edges for the channel, and dielectric-dependent PBE0 edges for the vibrating glass. The channel is two mirrored halves, whose backs are capped with hydrogen and face each other across a gap.", "check_against_measurements": {"summary": "Barriers for holes were compared with 18 photoemission values from three groups, mostly of simple oxides on GaN. A change of insulator within one group's values was 0.63 eV off, against 1.03 eV for predicting no change, but among the metal oxides alone it was hardly better than predicting no change. Barriers for electrons failed the same check (1.6 eV off, no better than no change), and oxynitrides, the interface's own dipole and the other properties are unchecked.", "properties": {"barrier for holes": {"bar": "missed, with an error in a change of 0.63 eV, where 0.5 was allowed and predicting no change gives 1.03", "least_change_taken_as_resolved": "0.65 eV"}}, "failed": {"barrier for electrons": "an error in a change of 1.63 eV, against a bar of 0.50 and 1.60 for predicting no change"}}, "known_limit": "Against 12 measured cases on GaN and SiC, ten of this method's conduction edges were within about 0.8 eV, as often high as low. MgO's was about 3 eV too low, and that of an oxide of Al and Ti 1.5 eV too high. So a change in the barrier for electrons between insulators was no better than predicting none.", "caveats": ["By our own rule, a cell is partly crystallised if its cations' strongest Bragg peak is over half a perfect crystal's. Glassy ones have 0.15 to 0.4 of it, and some lie between.", "The hybrid's gaps of these glasses can miss those of real films by about 2 eV either way. Silica's is 9.9 eV against a measured 8.9 (Afanas'ev and Stesmans, 2000), and MgO's barriers on GaN are 2.3 eV for holes and 0.1 for electrons, against a measured 1.2 and 2.8 (Supardan and colleagues, 2019)."], "quench_ps": 14.1, "partly_crystallised": false, "strongest_bragg_peak_of_the_cations": 0.236, "barriers_ev": {"electrons": 1.878, "holes": 2.103}, "r2scan_gap_at_one_k_point_ev": 2.13, "largest_force_left_ev_angstrom": 0.09, "structure_from_learned_potential": {"lattice_angstrom": [[9.567, 5.524, 0.0], [-9.567, 5.524, 0.0], [0.0, 0.0, 48.568]], "sites_fractional": [["Ga", 0.0037, 0.4997, 0.5791], ["Ga", 0.1812, 0.839, 0.5788], ["Ga", 0.0085, 0.9989, 0.579], ["Ga", 0.1624, 0.3271, 0.5764], ["Ga", 0.3382, 0.6619, 0.5788], ["Ga", 0.3381, 0.1712, 0.5779], ["Ga", 0.5053, 0.5006, 0.5763], ["Ga", 0.6722, 0.8348, 0.5781], ["Ga", 0.5061, 0.9991, 0.5766], ["Ga", 0.6703, 0.334, 0.5756], ["Ga", 0.8431, 0.6699, 0.578], ["Ga", 0.8371, 0.1671, 0.5768], ["N", 0.1722, 0.6663, 0.566], ["N", 0.3427, 0.0066, 0.5645], ["N", 0.1705, 0.165, 0.5642], ["N", 0.334, 0.494, 0.5645], ["N", 0.5032, 0.8312, 0.5648], ["N", 0.5052, 0.3354, 0.5636], ["N", 0.6728, 0.6682, 0.5649], ["N", 0.8411, 0.0022, 0.5652], ["N", 0.6708, 0.1665, 0.5641], ["N", 0.8378, 0.5002, 0.5649], ["N", 0.0112, 0.8343, 0.5642], ["N", 0.9991, 0.3338, 0.5631], ["Ga", 0.1671, 0.6665, 0.5252], ["Ga", 0.334, 0.0008, 0.5244], ["Ga", 0.1668, 0.1659, 0.5244], ["Ga", 0.333, 0.4991, 0.5243], ["Ga", 0.5003, 0.8326, 0.5245], ["Ga", 0.4999, 0.3332, 0.5238], ["Ga", 0.6679, 0.6671, 0.5245], ["Ga", 0.8351, 0.0006, 0.5247], ["Ga", 0.6675, 0.1665, 0.5239], ["Ga", 0.8347, 0.5006, 0.5245], ["Ga", 0.002, 0.8338, 0.5246], ["Ga", 0.9997, 0.3338, 0.5238], ["N", 0.0, 0.5, 0.511], ["N", 0.1667, 0.8333, 0.511], ["N", 0.0, 0.0, 0.511], ["N", 0.1667, 0.3333, 0.511], ["N", 0.3333, 0.6667, 0.511], ["N", 0.3333, 0.1667, 0.511], ["N", 0.5, 0.5, 0.511], ["N", 0.6667, 0.8333, 0.511], ["N", 0.5, 0.0, 0.511], ["N", 0.6667, 0.3333, 0.511], ["N", 0.8333, 0.6667, 0.511], ["N", 0.8333, 0.1667, 0.511], ["Ga", 0.0, 0.5, 0.4707], ["Ga", 0.1667, 0.8333, 0.4707], ["Ga", 0.0, 0.0, 0.4707], ["Ga", 0.1667, 0.3333, 0.4707], ["Ga", 0.3333, 0.6667, 0.4707], ["Ga", 0.3333, 0.1667, 0.4707], ["Ga", 0.5, 0.5, 0.4707], ["Ga", 0.6667, 0.8333, 0.4707], ["Ga", 0.5, 0.0, 0.4707], ["Ga", 0.6667, 0.3333, 0.4707], ["Ga", 0.8333, 0.6667, 0.4707], ["Ga", 0.8333, 0.1667, 0.4707], ["N", 0.1667, 0.6667, 0.4576], ["N", 0.3333, 1.0, 0.4576], ["N", 0.1667, 0.1667, 0.4576], ["N", 0.3333, 0.5, 0.4576], ["N", 0.5, 0.8333, 0.4576], ["N", 0.5, 0.3333, 0.4576], ["N", 0.6667, 0.6667, 0.4576], ["N", 0.8333, 1.0, 0.4576], ["N", 0.6667, 0.1667, 0.4576], ["N", 0.8333, 0.5, 0.4576], ["N", 0.0, 0.8333, 0.4576], ["N", 1.0, 0.3333, 0.4576], ["Ga", 0.1667, 0.6667, 0.4173], ["Ga", 0.3333, 1.0, 0.4173], ["Ga", 0.1667, 0.1667, 0.4173], ["Ga", 0.3333, 0.5, 0.4173], ["Ga", 0.5, 0.8333, 0.4173], ["Ga", 0.5, 0.3333, 0.4173], ["Ga", 0.6667, 0.6667, 0.4173], ["Ga", 0.8333, 1.0, 0.4173], ["Ga", 0.6667, 0.1667, 0.4173], ["Ga", 0.8333, 0.5, 0.4173], ["Ga", 0.0, 0.8333, 0.4173], ["Ga", 1.0, 0.3333, 0.4173], ["N", 0.0, 0.5, 0.4041], ["N", 0.1667, 0.8333, 0.4041], ["N", 0.0, 0.0, 0.4041], ["N", 0.1667, 0.3333, 0.4041], ["N", 0.3333, 0.6667, 0.4041], ["N", 0.3333, 0.1667, 0.4041], ["N", 0.5, 0.5, 0.4041], ["N", 0.6667, 0.8333, 0.4041], ["N", 0.5, 0.0, 0.4041], ["N", 0.6667, 0.3333, 0.4041], ["N", 0.8333, 0.6667, 0.4041], ["N", 0.8333, 0.1667, 0.4041], ["Ga", 0.0, 0.5, 0.3638], ["Ga", 0.1667, 0.8333, 0.3638], ["Ga", 0.0, 0.0, 0.3638], ["Ga", 0.1667, 0.3333, 0.3638], ["Ga", 0.3333, 0.6667, 0.3638], ["Ga", 0.3333, 0.1667, 0.3638], ["Ga", 0.5, 0.5, 0.3638], ["Ga", 0.6667, 0.8333, 0.3638], ["Ga", 0.5, 0.0, 0.3638], ["Ga", 0.6667, 0.3333, 0.3638], ["Ga", 0.8333, 0.6667, 0.3638], ["Ga", 0.8333, 0.1667, 0.3638], ["N", 0.1667, 0.6667, 0.3506], ["N", 0.3333, 1.0, 0.3506], ["N", 0.1667, 0.1667, 0.3506], ["N", 0.3333, 0.5, 0.3506], ["N", 0.5, 0.8333, 0.3506], ["N", 0.5, 0.3333, 0.3506], ["N", 0.6667, 0.6667, 0.3506], ["N", 0.8333, 1.0, 0.3506], ["N", 0.6667, 0.1667, 0.3506], ["N", 0.8333, 0.5, 0.3506], ["N", 0.0, 0.8333, 0.3506], ["N", 1.0, 0.3333, 0.3506], ["H", 0.3333, 1.0, 0.3296], ["H", 0.1667, 0.1667, 0.3296], ["H", 0.3333, 0.5, 0.3296], ["H", 0.5, 0.8333, 0.3296], ["H", 0.6667, 0.6667, 0.3296], ["H", 0.6667, 0.1667, 0.3296], ["H", 0.8333, 0.5, 0.3296], ["H", 0.0, 0.8333, 0.3296], ["H", 1.0, 0.3333, 0.3296], ["Ga", 0.9988, 0.4999, 0.004], ["Ga", 0.1668, 0.831, 0.0034], ["Ga", 0.0004, 0.0036, 0.0001], ["Ga", 0.1689, 0.3334, 0.0008], ["Ga", 0.335, 0.6661, 0.0022], ["Ga", 0.3314, 0.1651, 0.0009], ["Ga", 0.4983, 0.5009, 0.9995], ["Ga", 0.6701, 0.8354, 0.0], ["Ga", 0.4964, 0.0054, 0.9987], ["Ga", 0.6701, 0.3343, 0.9976], ["Ga", 0.8311, 0.6663, 0.0013], ["Ga", 0.8302, 0.1623, 0.9993], ["N", 0.1671, 0.6654, 0.0155], ["N", 0.3301, 0.9995, 0.0147], ["N", 0.1665, 0.1658, 0.0146], ["N", 0.3348, 0.4999, 0.0143], ["N", 0.504, 0.8392, 0.0117], ["N", 0.5016, 0.3334, 0.0113], ["N", 0.6661, 0.6682, 0.0134], ["N", 0.8328, 0.9988, 0.0137], ["N", 0.6662, 0.1685, 0.0125], ["N", 0.831, 0.5008, 0.0141], ["N", 0.9983, 0.8333, 0.0125], ["N", 0.9976, 0.3305, 0.0127], ["Ga", 0.1671, 0.6667, 0.0548], ["Ga", 0.3338, 0.0008, 0.0541], ["Ga", 0.1666, 0.1663, 0.0539], ["Ga", 0.3336, 0.4994, 0.0539], ["Ga", 0.5012, 0.8352, 0.0529], ["Ga", 0.5007, 0.3334, 0.0525], ["Ga", 0.6662, 0.6668, 0.0535], ["Ga", 0.8332, 0.9998, 0.0535], ["Ga", 0.6666, 0.1672, 0.0527], ["Ga", 0.8319, 0.4994, 0.0539], ["Ga", 0.9996, 0.8337, 0.0535], ["Ga", 0.9995, 0.3317, 0.0534], ["N", 0.0, 0.5, 0.0667], ["N", 0.1667, 0.8333, 0.0667], ["N", 0.0, 0.0, 0.0667], ["N", 0.1667, 0.3333, 0.0667], ["N", 0.3333, 0.6667, 0.0667], ["N", 0.3333, 0.1667, 0.0667], ["N", 0.5, 0.5, 0.0667], ["N", 0.6667, 0.8333, 0.0667], ["N", 0.5, 0.0, 0.0667], ["N", 0.6667, 0.3333, 0.0667], ["N", 0.8333, 0.6667, 0.0667], ["N", 0.8333, 0.1667, 0.0667], ["Ga", 0.0, 0.5, 0.1069], ["Ga", 0.1667, 0.8333, 0.1069], ["Ga", 0.0, 0.0, 0.1069], ["Ga", 0.1667, 0.3333, 0.1069], ["Ga", 0.3333, 0.6667, 0.1069], ["Ga", 0.3333, 0.1667, 0.1069], ["Ga", 0.5, 0.5, 0.1069], ["Ga", 0.6667, 0.8333, 0.1069], ["Ga", 0.5, 0.0, 0.1069], ["Ga", 0.6667, 0.3333, 0.1069], ["Ga", 0.8333, 0.6667, 0.1069], ["Ga", 0.8333, 0.1667, 0.1069], ["N", 0.1667, 0.6667, 0.1201], ["N", 0.3333, 1.0, 0.1201], ["N", 0.1667, 0.1667, 0.1201], ["N", 0.3333, 0.5, 0.1201], ["N", 0.5, 0.8333, 0.1201], ["N", 0.5, 0.3333, 0.1201], ["N", 0.6667, 0.6667, 0.1201], ["N", 0.8333, 1.0, 0.1201], ["N", 0.6667, 0.1667, 0.1201], ["N", 0.8333, 0.5, 0.1201], ["N", 0.0, 0.8333, 0.1201], ["N", 1.0, 0.3333, 0.1201], ["Ga", 0.1667, 0.6667, 0.1604], ["Ga", 0.3333, 1.0, 0.1604], ["Ga", 0.1667, 0.1667, 0.1604], ["Ga", 0.3333, 0.5, 0.1604], ["Ga", 0.5, 0.8333, 0.1604], ["Ga", 0.5, 0.3333, 0.1604], ["Ga", 0.6667, 0.6667, 0.1604], ["Ga", 0.8333, 1.0, 0.1604], ["Ga", 0.6667, 0.1667, 0.1604], ["Ga", 0.8333, 0.5, 0.1604], ["Ga", 0.0, 0.8333, 0.1604], ["Ga", 1.0, 0.3333, 0.1604], ["N", 0.0, 0.5, 0.1736], ["N", 0.1667, 0.8333, 0.1736], ["N", 0.0, 0.0, 0.1736], ["N", 0.1667, 0.3333, 0.1736], ["N", 0.3333, 0.6667, 0.1736], ["N", 0.3333, 0.1667, 0.1736], ["N", 0.5, 0.5, 0.1736], ["N", 0.6667, 0.8333, 0.1736], ["N", 0.5, 0.0, 0.1736], ["N", 0.6667, 0.3333, 0.1736], ["N", 0.8333, 0.6667, 0.1736], ["N", 0.8333, 0.1667, 0.1736], ["Ga", 0.0, 0.5, 0.2139], ["Ga", 0.1667, 0.8333, 0.2139], ["Ga", 0.0, 0.0, 0.2139], ["Ga", 0.1667, 0.3333, 0.2139], ["Ga", 0.3333, 0.6667, 0.2139], ["Ga", 0.3333, 0.1667, 0.2139], ["Ga", 0.5, 0.5, 0.2139], ["Ga", 0.6667, 0.8333, 0.2139], ["Ga", 0.5, 0.0, 0.2139], ["Ga", 0.6667, 0.3333, 0.2139], ["Ga", 0.8333, 0.6667, 0.2139], ["Ga", 0.8333, 0.1667, 0.2139], ["N", 0.1667, 0.6667, 0.2271], ["N", 0.3333, 1.0, 0.2271], ["N", 0.1667, 0.1667, 0.2271], ["N", 0.3333, 0.5, 0.2271], ["N", 0.5, 0.8333, 0.2271], ["N", 0.5, 0.3333, 0.2271], ["N", 0.6667, 0.6667, 0.2271], ["N", 0.8333, 1.0, 0.2271], ["N", 0.6667, 0.1667, 0.2271], ["N", 0.8333, 0.5, 0.2271], ["N", 0.0, 0.8333, 0.2271], ["N", 1.0, 0.3333, 0.2271], ["H", 0.3333, 1.0, 0.2481], ["H", 0.1667, 0.1667, 0.2481], ["H", 0.3333, 0.5, 0.2481], ["H", 0.5, 0.8333, 0.2481], ["H", 0.6667, 0.6667, 0.2481], ["H", 0.6667, 0.1667, 0.2481], ["H", 0.8333, 0.5, 0.2481], ["H", 0.0, 0.8333, 0.2481], ["H", 1.0, 0.3333, 0.2481], ["Ge", 0.1691, 0.3459, 0.7359], ["O", 0.1376, 0.4838, 0.734], ["Ge", 0.7659, 0.0002, 0.9391], ["O", 0.2015, 0.5895, 0.8709], ["O", 0.3809, 0.6486, 0.6146], ["Ge", 0.968, 0.8283, 0.6339], ["O", 0.5587, 0.679, 0.6601], ["Ge", 0.4786, 0.1977, 0.8724], ["O", 0.2863, 0.5631, 0.6665], ["O", 0.9116, 0.5796, 0.9147], ["O", 0.8009, 0.1295, 0.9626], ["Si", 0.6105, 0.3121, 0.7404], ["O", 0.7577, 0.1075, 0.7219], ["O", 0.9968, 0.029, 0.9628], ["O", 0.0729, 0.58, 0.8216], ["Ge", 0.9548, 0.7491, 0.7437], ["O", 0.7805, 0.4842, 0.8228], ["O", 0.9524, 0.0228, 0.7055], ["O", 0.488, 0.1174, 0.6518], ["O", 0.5361, 0.6531, 0.7553], ["O", 0.6869, 0.6178, 0.8531], ["O", 0.8578, 0.2802, 0.8265], ["Ge", 0.312, 0.7068, 0.6866], ["O", 0.9222, 0.467, 0.8708], ["Ge", 0.6618, 0.6576, 0.9457], ["O", 0.0063, 0.5446, 0.9661], ["O", 0.329, 0.3826, 0.6493], ["O", 0.8816, 0.6759, 0.6144], ["Si", 0.6776, 0.5476, 0.8229], ["O", 0.6436, 0.3128, 0.6147], ["Ge", 0.7822, 0.9909, 0.7015], ["Si", 0.6749, 0.0738, 0.7514], ["Ge", 0.5014, 0.9556, 0.9009], ["O", 0.4661, 0.048, 0.964], ["O", 0.7118, 0.8578, 0.6143], ["O", 0.9597, 0.8946, 0.7602], ["Ge", 0.1218, 0.2519, 0.8328], ["O", 0.1887, 0.3229, 0.9643], ["O", 0.0977, 0.2846, 0.6117], ["Ge", 0.0217, 0.1109, 0.8912], ["O", 0.361, 0.182, 0.7832], ["O", 0.7776, 0.6464, 0.738], ["O", 0.4313, 0.5736, 0.8753], ["O", 0.5122, 0.4348, 0.8176], ["Ge", 0.3912, 0.9464, 0.6375], ["Si", 0.5404, 0.7733, 0.735], ["O", 0.6288, 0.1904, 0.755], ["O", 0.6611, 0.6422, 0.9104], ["O", 0.2638, 0.8538, 0.6136], ["O", 0.5751, 0.3926, 0.6641], ["O", 0.3166, 0.6548, 0.9653], ["O", 0.3643, 0.6866, 0.8311], ["O", 0.5223, 0.4916, 0.6155], ["O", 0.8268, 0.1986, 0.6173], ["O", 0.5244, 0.3665, 0.8852], ["Ge", 0.4973, 0.3278, 0.6318], ["O", 0.1439, 0.6619, 0.6956], ["O", 0.7108, 0.8312, 0.9595], ["O", 0.159, 0.2088, 0.9142], ["O", 0.2385, 0.6094, 0.7831], ["Si", 0.2185, 0.5776, 0.8161], ["O", 0.7164, 0.3654, 0.9605], ["O", 0.7141, 0.3772, 0.7144], ["Ge", 0.654, 0.5961, 0.764], ["O", 0.021, 0.9634, 0.8787], ["Si", 0.3312, 0.2181, 0.7522], ["Si", 0.9924, 0.3246, 0.6266], ["O", 0.0435, 0.982, 0.6151], ["O", 0.195, 0.4239, 0.8226], ["O", 0.9478, 0.3828, 0.7756], ["Ge", 0.1534, 0.9339, 0.891], ["O", 0.2517, 0.2073, 0.8346], ["O", 0.0048, 0.1612, 0.8062], ["O", 0.869, 0.5674, 0.6746], ["O", 0.8106, 0.6484, 0.9612], ["O", 0.4948, 0.1933, 0.8365], ["O", 0.0324, 0.6637, 0.7599], ["O", 0.8525, 0.8231, 0.6595], ["O", 0.7177, 0.6571, 0.7972], ["O", 0.8647, 0.0468, 0.9095], ["O", 0.7601, 0.2781, 0.6631], ["O", 0.1899, 0.8198, 0.9648], ["O", 0.3096, 0.3548, 0.7545], ["Ge", 0.7071, 0.8328, 0.649], ["O", 0.2895, 0.1354, 0.9627], ["Ge", 0.5701, 0.5436, 0.8804], ["O", 0.0384, 0.2231, 0.8647], ["O", 0.4631, 0.8297, 0.876], ["Ge", 0.3065, 0.9858, 0.9458], ["Ge", 0.1956, 0.3771, 0.6703], ["O", 0.3066, 0.0777, 0.8795], ["Ge", 0.0265, 0.7121, 0.6837], ["O", 0.5984, 0.9318, 0.9261], ["Ge", 0.8507, 0.5151, 0.9462], ["Ge", 0.1798, 0.661, 0.9508], ["Ge", 0.9003, 0.2306, 0.795], ["Ge", 0.0248, 0.0407, 0.7384], ["O", 0.3545, 0.1938, 0.6155], ["O", 0.1574, 0.5973, 0.9187], ["O", 0.1085, 0.7716, 0.8783], ["O", 0.0945, 0.8237, 0.6557], ["Ge", 0.7261, 0.4018, 0.6788], ["O", 0.5745, 0.1297, 0.8891], ["O", 0.6168, 0.4203, 0.7644], ["O", 0.7267, 0.9815, 0.6673], ["O", 0.0264, 0.8115, 0.7116], ["O", 0.0248, 0.316, 0.6595], ["O", 0.1558, 0.9649, 0.9268], ["Si", 0.3662, 0.671, 0.8647], ["Ge", 0.4288, 0.5625, 0.6378], ["Ge", 0.9107, 0.4536, 0.8352], ["O", 0.3995, 0.854, 0.6661], ["O", 0.1992, 0.0874, 0.7379], ["Ge", 0.6615, 0.1798, 0.6344], ["O", 0.7663, 0.0875, 0.7785], ["O", 0.4509, 0.2422, 0.7303], ["Ge", 0.4048, 0.2543, 0.816], ["O", 0.677, 0.8248, 0.7157], ["O", 0.5525, 0.0097, 0.6154], ["O", 0.0082, 0.47, 0.6164], ["O", 0.2023, 0.3145, 0.7022], ["O", 0.3421, 0.9032, 0.9177], ["Ge", 0.0637, 0.6017, 0.8891], ["O", 0.4001, 0.7095, 0.7162], ["Ge", 0.0859, 0.5408, 0.7634], ["O", 0.0256, 0.194, 0.7498], ["O", 0.5528, 0.9095, 0.751], ["O", 0.5164, 0.5332, 0.9623], ["Ge", 0.1515, 0.1663, 0.9487]]}, "structure_after_r2scan": {"lattice_angstrom": [[9.567, 5.524, 0.0], [-9.567, 5.524, 0.0], [0.0, 0.0, 48.568]], "sites_fractional": [["Ga", 0.0007, 0.5001, 0.5787], ["Ga", 0.1776, 0.8387, 0.5787], ["Ga", 0.0045, 0.9993, 0.5787], ["Ga", 0.1584, 0.3269, 0.5765], ["Ga", 0.3344, 0.6615, 0.5783], ["Ga", 0.3344, 0.1703, 0.5776], ["Ga", 0.5013, 0.5007, 0.5763], ["Ga", 0.6687, 0.8347, 0.5778], ["Ga", 0.5029, 0.9988, 0.5765], ["Ga", 0.6665, 0.3341, 0.576], ["Ga", 0.8394, 0.6701, 0.5779], ["Ga", 0.8333, 0.1674, 0.5769], ["N", 0.1692, 0.6666, 0.5657], ["N", 0.3399, 0.0061, 0.5644], ["N", 0.1673, 0.1653, 0.5641], ["N", 0.3305, 0.4936, 0.5644], ["N", 0.4999, 0.831, 0.5646], ["N", 0.502, 0.3356, 0.5636], ["N", 0.6693, 0.6681, 0.5648], ["N", 0.8374, 0.0026, 0.5651], ["N", 0.6674, 0.1669, 0.5641], ["N", 0.8343, 0.5002, 0.565], ["N", 0.0084, 0.8344, 0.5643], ["N", 0.9956, 0.3337, 0.5629], ["Ga", 0.1667, 0.6666, 0.5251], ["Ga", 0.3337, 0.0008, 0.5243], ["Ga", 0.1664, 0.1661, 0.5244], ["Ga", 0.3325, 0.4989, 0.5243], ["Ga", 0.4998, 0.8326, 0.5244], ["Ga", 0.4998, 0.3334, 0.5239], ["Ga", 0.6675, 0.6671, 0.5245], ["Ga", 0.8347, 0.0008, 0.5247], ["Ga", 0.667, 0.1667, 0.5239], ["Ga", 0.8342, 0.5005, 0.5246], ["Ga", 0.0017, 0.8338, 0.5246], ["Ga", 0.9992, 0.3337, 0.5238], ["N", 0.0, 0.5, 0.511], ["N", 0.1667, 0.8333, 0.511], ["N", 0.0, 0.0, 0.511], ["N", 0.1667, 0.3333, 0.511], ["N", 0.3333, 0.6667, 0.511], ["N", 0.3333, 0.1667, 0.511], ["N", 0.5, 0.5, 0.511], ["N", 0.6667, 0.8333, 0.511], ["N", 0.5, 0.0, 0.511], ["N", 0.6667, 0.3333, 0.511], ["N", 0.8333, 0.6667, 0.511], ["N", 0.8333, 0.1667, 0.511], ["Ga", 0.0, 0.5, 0.4707], ["Ga", 0.1667, 0.8333, 0.4707], ["Ga", 0.0, 0.0, 0.4707], ["Ga", 0.1667, 0.3333, 0.4707], ["Ga", 0.3333, 0.6667, 0.4707], ["Ga", 0.3333, 0.1667, 0.4707], ["Ga", 0.5, 0.5, 0.4707], ["Ga", 0.6667, 0.8333, 0.4707], ["Ga", 0.5, 0.0, 0.4707], ["Ga", 0.6667, 0.3333, 0.4707], ["Ga", 0.8333, 0.6667, 0.4707], ["Ga", 0.8333, 0.1667, 0.4707], ["N", 0.1667, 0.6667, 0.4576], ["N", 0.3333, 1.0, 0.4576], ["N", 0.1667, 0.1667, 0.4576], ["N", 0.3333, 0.5, 0.4576], ["N", 0.5, 0.8333, 0.4576], ["N", 0.5, 0.3333, 0.4576], ["N", 0.6667, 0.6667, 0.4576], ["N", 0.8333, 1.0, 0.4576], ["N", 0.6667, 0.1667, 0.4576], ["N", 0.8333, 0.5, 0.4576], ["N", 0.0, 0.8333, 0.4576], ["N", 1.0, 0.3333, 0.4576], ["Ga", 0.1667, 0.6667, 0.4173], ["Ga", 0.3333, 1.0, 0.4173], ["Ga", 0.1667, 0.1667, 0.4173], ["Ga", 0.3333, 0.5, 0.4173], ["Ga", 0.5, 0.8333, 0.4173], ["Ga", 0.5, 0.3333, 0.4173], ["Ga", 0.6667, 0.6667, 0.4173], ["Ga", 0.8333, 1.0, 0.4173], ["Ga", 0.6667, 0.1667, 0.4173], ["Ga", 0.8333, 0.5, 0.4173], ["Ga", 0.0, 0.8333, 0.4173], ["Ga", 1.0, 0.3333, 0.4173], ["N", 0.0, 0.5, 0.4041], ["N", 0.1667, 0.8333, 0.4041], ["N", 0.0, 0.0, 0.4041], ["N", 0.1667, 0.3333, 0.4041], ["N", 0.3333, 0.6667, 0.4041], ["N", 0.3333, 0.1667, 0.4041], ["N", 0.5, 0.5, 0.4041], ["N", 0.6667, 0.8333, 0.4041], ["N", 0.5, 0.0, 0.4041], ["N", 0.6667, 0.3333, 0.4041], ["N", 0.8333, 0.6667, 0.4041], ["N", 0.8333, 0.1667, 0.4041], ["Ga", 0.0, 0.5, 0.3638], ["Ga", 0.1667, 0.8333, 0.3638], ["Ga", 0.0, 0.0, 0.3638], ["Ga", 0.1667, 0.3333, 0.3638], ["Ga", 0.3333, 0.6667, 0.3638], ["Ga", 0.3333, 0.1667, 0.3638], ["Ga", 0.5, 0.5, 0.3638], ["Ga", 0.6667, 0.8333, 0.3638], ["Ga", 0.5, 0.0, 0.3638], ["Ga", 0.6667, 0.3333, 0.3638], ["Ga", 0.8333, 0.6667, 0.3638], ["Ga", 0.8333, 0.1667, 0.3638], ["N", 0.1667, 0.6667, 0.3506], ["N", 0.3333, 1.0, 0.3506], ["N", 0.1667, 0.1667, 0.3506], ["N", 0.3333, 0.5, 0.3506], ["N", 0.5, 0.8333, 0.3506], ["N", 0.5, 0.3333, 0.3506], ["N", 0.6667, 0.6667, 0.3506], ["N", 0.8333, 1.0, 0.3506], ["N", 0.6667, 0.1667, 0.3506], ["N", 0.8333, 0.5, 0.3506], ["N", 0.0, 0.8333, 0.3506], ["N", 1.0, 0.3333, 0.3506], ["H", 0.3333, 1.0, 0.3296], ["H", 0.1667, 0.1667, 0.3296], ["H", 0.3333, 0.5, 0.3296], ["H", 0.5, 0.8333, 0.3296], ["H", 0.6667, 0.6667, 0.3296], ["H", 0.6667, 0.1667, 0.3296], ["H", 0.8333, 0.5, 0.3296], ["H", 0.0, 0.8333, 0.3296], ["H", 1.0, 0.3333, 0.3296], ["Ga", 0.9971, 0.4998, 0.0036], ["Ga", 0.1659, 0.8311, 0.0032], ["Ga", 0.9993, 0.004, 0.0], ["Ga", 0.1676, 0.3329, 0.0002], ["Ga", 0.3331, 0.6659, 0.0014], ["Ga", 0.3297, 0.1651, 0.0008], ["Ga", 0.4961, 0.5004, 0.9995], ["Ga", 0.6687, 0.8365, 0.9993], ["Ga", 0.4973, 0.0067, 0.9977], ["Ga", 0.6682, 0.3341, 0.998], ["Ga", 0.8289, 0.6666, 0.001], ["Ga", 0.8257, 0.1595, 0.9994], ["N", 0.1658, 0.6651, 0.0152], ["N", 0.33, 0.9997, 0.0144], ["N", 0.1657, 0.166, 0.0145], ["N", 0.3327, 0.4999, 0.014], ["N", 0.5021, 0.8387, 0.0112], ["N", 0.5001, 0.3336, 0.0115], ["N", 0.6644, 0.6689, 0.0131], ["N", 0.8316, 0.9979, 0.0138], ["N", 0.6641, 0.169, 0.0129], ["N", 0.8299, 0.5016, 0.0139], ["N", 0.9972, 0.8332, 0.0123], ["N", 0.9952, 0.3294, 0.0121], ["Ga", 0.1671, 0.6667, 0.0547], ["Ga", 0.3339, 0.0008, 0.0539], ["Ga", 0.1667, 0.1665, 0.0538], ["Ga", 0.3333, 0.4995, 0.0537], ["Ga", 0.5011, 0.8353, 0.0526], ["Ga", 0.5005, 0.3334, 0.0526], ["Ga", 0.666, 0.6673, 0.0534], ["Ga", 0.833, 0.9997, 0.0535], ["Ga", 0.666, 0.1671, 0.0528], ["Ga", 0.8318, 0.4997, 0.0539], ["Ga", 0.9993, 0.8338, 0.0533], ["Ga", 0.9993, 0.3315, 0.0531], ["N", 0.0, 0.5, 0.0667], ["N", 0.1667, 0.8333, 0.0667], ["N", 0.0, 0.0, 0.0667], ["N", 0.1667, 0.3333, 0.0667], ["N", 0.3333, 0.6667, 0.0667], ["N", 0.3333, 0.1667, 0.0667], ["N", 0.5, 0.5, 0.0667], ["N", 0.6667, 0.8333, 0.0667], ["N", 0.5, 0.0, 0.0667], ["N", 0.6667, 0.3333, 0.0667], ["N", 0.8333, 0.6667, 0.0667], ["N", 0.8333, 0.1667, 0.0667], ["Ga", 0.0, 0.5, 0.1069], ["Ga", 0.1667, 0.8333, 0.1069], ["Ga", 0.0, 0.0, 0.1069], ["Ga", 0.1667, 0.3333, 0.1069], ["Ga", 0.3333, 0.6667, 0.1069], ["Ga", 0.3333, 0.1667, 0.1069], ["Ga", 0.5, 0.5, 0.1069], ["Ga", 0.6667, 0.8333, 0.1069], ["Ga", 0.5, 0.0, 0.1069], ["Ga", 0.6667, 0.3333, 0.1069], ["Ga", 0.8333, 0.6667, 0.1069], ["Ga", 0.8333, 0.1667, 0.1069], ["N", 0.1667, 0.6667, 0.1201], ["N", 0.3333, 1.0, 0.1201], ["N", 0.1667, 0.1667, 0.1201], ["N", 0.3333, 0.5, 0.1201], ["N", 0.5, 0.8333, 0.1201], ["N", 0.5, 0.3333, 0.1201], ["N", 0.6667, 0.6667, 0.1201], ["N", 0.8333, 1.0, 0.1201], ["N", 0.6667, 0.1667, 0.1201], ["N", 0.8333, 0.5, 0.1201], ["N", 0.0, 0.8333, 0.1201], ["N", 1.0, 0.3333, 0.1201], ["Ga", 0.1667, 0.6667, 0.1604], ["Ga", 0.3333, 1.0, 0.1604], ["Ga", 0.1667, 0.1667, 0.1604], ["Ga", 0.3333, 0.5, 0.1604], ["Ga", 0.5, 0.8333, 0.1604], ["Ga", 0.5, 0.3333, 0.1604], ["Ga", 0.6667, 0.6667, 0.1604], ["Ga", 0.8333, 1.0, 0.1604], ["Ga", 0.6667, 0.1667, 0.1604], ["Ga", 0.8333, 0.5, 0.1604], ["Ga", 0.0, 0.8333, 0.1604], ["Ga", 1.0, 0.3333, 0.1604], ["N", 0.0, 0.5, 0.1736], ["N", 0.1667, 0.8333, 0.1736], ["N", 0.0, 0.0, 0.1736], ["N", 0.1667, 0.3333, 0.1736], ["N", 0.3333, 0.6667, 0.1736], ["N", 0.3333, 0.1667, 0.1736], ["N", 0.5, 0.5, 0.1736], ["N", 0.6667, 0.8333, 0.1736], ["N", 0.5, 0.0, 0.1736], ["N", 0.6667, 0.3333, 0.1736], ["N", 0.8333, 0.6667, 0.1736], ["N", 0.8333, 0.1667, 0.1736], ["Ga", 0.0, 0.5, 0.2139], ["Ga", 0.1667, 0.8333, 0.2139], ["Ga", 0.0, 0.0, 0.2139], ["Ga", 0.1667, 0.3333, 0.2139], ["Ga", 0.3333, 0.6667, 0.2139], ["Ga", 0.3333, 0.1667, 0.2139], ["Ga", 0.5, 0.5, 0.2139], ["Ga", 0.6667, 0.8333, 0.2139], ["Ga", 0.5, 0.0, 0.2139], ["Ga", 0.6667, 0.3333, 0.2139], ["Ga", 0.8333, 0.6667, 0.2139], ["Ga", 0.8333, 0.1667, 0.2139], ["N", 0.1667, 0.6667, 0.2271], ["N", 0.3333, 1.0, 0.2271], ["N", 0.1667, 0.1667, 0.2271], ["N", 0.3333, 0.5, 0.2271], ["N", 0.5, 0.8333, 0.2271], ["N", 0.5, 0.3333, 0.2271], ["N", 0.6667, 0.6667, 0.2271], ["N", 0.8333, 1.0, 0.2271], ["N", 0.6667, 0.1667, 0.2271], ["N", 0.8333, 0.5, 0.2271], ["N", 0.0, 0.8333, 0.2271], ["N", 1.0, 0.3333, 0.2271], ["H", 0.3333, 1.0, 0.2481], ["H", 0.1667, 0.1667, 0.2481], ["H", 0.3333, 0.5, 0.2481], ["H", 0.5, 0.8333, 0.2481], ["H", 0.6667, 0.6667, 0.2481], ["H", 0.6667, 0.1667, 0.2481], ["H", 0.8333, 0.5, 0.2481], ["H", 0.0, 0.8333, 0.2481], ["H", 1.0, 0.3333, 0.2481], ["Ge", 0.1353, 0.3395, 0.7361], ["O", 0.0979, 0.4733, 0.7334], ["Ge", 0.7432, 0.9918, 0.9382], ["O", 0.1753, 0.5811, 0.8695], ["O", 0.362, 0.6427, 0.6147], ["Ge", 0.9511, 0.8303, 0.6341], ["O", 0.5431, 0.6775, 0.6598], ["Ge", 0.4516, 0.1899, 0.871], ["O", 0.2692, 0.5584, 0.6663], ["O", 0.8987, 0.5771, 0.9149], ["O", 0.754, 0.0968, 0.965], ["Si", 0.5778, 0.3059, 0.7397], ["O", 0.7221, 0.1001, 0.722], ["O", 0.9921, 0.0313, 0.963], ["O", 0.0448, 0.5736, 0.8206], ["Ge", 0.9259, 0.7439, 0.7437], ["O", 0.7528, 0.479, 0.8221], ["O", 0.9195, 0.0141, 0.706], ["O", 0.4776, 0.1148, 0.6524], ["O", 0.5059, 0.6438, 0.7547], ["O", 0.659, 0.6124, 0.8524], ["O", 0.8276, 0.2756, 0.827], ["Ge", 0.2868, 0.7004, 0.6861], ["O", 0.8984, 0.4678, 0.8705], ["Ge", 0.65, 0.6508, 0.945], ["O", 0.0015, 0.544, 0.9658], ["O", 0.3144, 0.3789, 0.6497], ["O", 0.8649, 0.6778, 0.6147], ["Si", 0.6496, 0.5422, 0.8222], ["O", 0.6309, 0.31, 0.6147], ["Ge", 0.7505, 0.9859, 0.7019], ["Si", 0.6374, 0.0652, 0.7513], ["Ge", 0.4828, 0.949, 0.8984], ["O", 0.4611, 0.0399, 0.9628], ["O", 0.6936, 0.8601, 0.6143], ["O", 0.931, 0.889, 0.7604], ["Ge", 0.0898, 0.2411, 0.8316], ["O", 0.1854, 0.3207, 0.9638], ["O", 0.0874, 0.2839, 0.6114], ["Ge", 0.0078, 0.1137, 0.8922], ["O", 0.3381, 0.1791, 0.7819], ["O", 0.7491, 0.6443, 0.7371], ["O", 0.4082, 0.5705, 0.8754], ["O", 0.4841, 0.4294, 0.8169], ["Ge", 0.3789, 0.9454, 0.6377], ["Si", 0.5078, 0.7646, 0.735], ["O", 0.5824, 0.1753, 0.7535], ["O", 0.6427, 0.6319, 0.9098], ["O", 0.2482, 0.8553, 0.6144], ["O", 0.5566, 0.3878, 0.6642], ["O", 0.3091, 0.6516, 0.9645], ["O", 0.337, 0.672, 0.8296], ["O", 0.5065, 0.4881, 0.6155], ["O", 0.8159, 0.1993, 0.617], ["O", 0.4957, 0.3583, 0.884], ["Ge", 0.4833, 0.3259, 0.6318], ["O", 0.1168, 0.6521, 0.6938], ["O", 0.698, 0.8247, 0.9582], ["O", 0.1535, 0.2095, 0.9135], ["O", 0.2066, 0.5991, 0.7819], ["Si", 0.1886, 0.5675, 0.815], ["O", 0.7125, 0.3609, 0.9607], ["O", 0.6878, 0.3688, 0.7146], ["Ge", 0.6261, 0.5905, 0.7634], ["O", 0.9916, 0.9551, 0.8822], ["Si", 0.3014, 0.2169, 0.7516], ["Si", 0.9821, 0.3241, 0.6264], ["O", 0.0289, 0.9829, 0.6151], ["O", 0.1596, 0.4114, 0.8207], ["O", 0.9121, 0.3735, 0.7755], ["Ge", 0.1316, 0.9301, 0.8916], ["O", 0.2204, 0.1978, 0.8322], ["O", 0.9664, 0.1494, 0.8061], ["O", 0.8429, 0.568, 0.6751], ["O", 0.8011, 0.6445, 0.961], ["O", 0.4677, 0.1879, 0.8352], ["O", 0.9975, 0.6539, 0.7602], ["O", 0.8361, 0.8281, 0.6593], ["O", 0.6902, 0.6515, 0.7965], ["O", 0.8624, 0.0785, 0.9124], ["O", 0.749, 0.2816, 0.6631], ["O", 0.1836, 0.8189, 0.9645], ["O", 0.274, 0.3492, 0.7555], ["Ge", 0.6889, 0.8335, 0.6488], ["O", 0.2881, 0.1356, 0.9625], ["Ge", 0.5447, 0.5364, 0.88], ["O", 0.0165, 0.2162, 0.8645], ["O", 0.4323, 0.8254, 0.8727], ["Ge", 0.3004, 0.985, 0.9457], ["Ge", 0.1798, 0.3727, 0.6706], ["O", 0.2779, 0.0708, 0.8771], ["Ge", 0.0031, 0.71, 0.6839], ["O", 0.5861, 0.9147, 0.9205], ["Ge", 0.8441, 0.513, 0.9466], ["Ge", 0.1742, 0.6614, 0.95], ["Ge", 0.8646, 0.2228, 0.7954], ["Ge", 0.9944, 0.0353, 0.7388], ["O", 0.3432, 0.1903, 0.6152], ["O", 0.1479, 0.6011, 0.9176], ["O", 0.0887, 0.7696, 0.8784], ["O", 0.0746, 0.8239, 0.6564], ["Ge", 0.7071, 0.3986, 0.6793], ["O", 0.5505, 0.1226, 0.8869], ["O", 0.5916, 0.4161, 0.7638], ["O", 0.7031, 0.9805, 0.6671], ["O", 0.0058, 0.8077, 0.7122], ["O", 0.0105, 0.3128, 0.6591], ["O", 0.1486, 0.9683, 0.9273], ["Si", 0.3404, 0.6629, 0.8633], ["Ge", 0.4121, 0.5594, 0.638], ["Ge", 0.8835, 0.4503, 0.835], ["O", 0.3811, 0.8472, 0.6658], ["O", 0.1695, 0.0845, 0.7377], ["Ge", 0.6504, 0.1785, 0.6348], ["O", 0.7281, 0.0834, 0.7787], ["O", 0.4206, 0.2493, 0.7288], ["Ge", 0.3773, 0.2489, 0.8149], ["O", 0.6422, 0.8184, 0.715], ["O", 0.5396, 0.0095, 0.6154], ["O", 0.9991, 0.4696, 0.6159], ["O", 0.1782, 0.3106, 0.7029], ["O", 0.33, 0.902, 0.917], ["Ge", 0.044, 0.599, 0.8887], ["O", 0.366, 0.6983, 0.7166], ["Ge", 0.0508, 0.5311, 0.7633], ["O", 0.9912, 0.1869, 0.7496], ["O", 0.5192, 0.8997, 0.751], ["O", 0.5076, 0.526, 0.9622], ["Ge", 0.1477, 0.1634, 0.948]]}, "definitions": "The barrier for holes is the channel's valence edge less the insulator's, and that for electrons is the insulator's conduction edge less the channel's. By our own rule, the glass's valence edge passes over one filled level for every 20 anions, which in oxides usually puts it 0.2 to 0.7 eV under the highest, and with nitrogen can put it further. Its conduction edge passes over up to as many empty levels that are spread over fewer than ten atoms.", "run_times": ["r²SCAN and HSE06 on the channel's crystal (4 atoms): 11 s on 16 vCPUs (Intel Xeon).", "melt, quench and vibrations of the glass with PET-MAD, 6 runs (120 atoms): 2,340 to 3,196 s each on 4 vCPUs (AMD EPYC).", "r²SCAN relaxation of the glass in the DFT code, 6 runs (120 atoms): 107 to 389 s each on 16 vCPUs (AMD EPYC, Intel Xeon).", "levels of the glass in the DFT code, once with HSE06 and twice with dielectric-dependent PBE0, 6 runs (120 atoms): 426 to 855 s each on 16 vCPUs (AMD EPYC, Intel Xeon).", "melt and quench of the insulator on the channel with PET-MAD, 10 runs (297 atoms): 1,102 to 2,751 s each on 16 vCPUs (AMD EPYC).", "r²SCAN relaxation of the stack in the DFT code, 10 runs (387 atoms): 268 to 694 s each on 16 vCPUs (AMD EPYC, Intel Xeon)."]}